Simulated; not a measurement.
{"material": "amorphous Ge₃₅Sb₂₁Se₄₄", "nominal_atomic_percent": {"Ge": 35.0, "Sb": 21.0, "Se": 44.0}, "how_its_cells_were_made": "A learned potential (a NEP) cooled 6 melts of about 100 atoms (starting temperature 1200 K) at 0.7 K/ps, under 0.3 GPa, and another, PET-MAD, annealed them. VASP, in r²SCAN+rVV10 without spin, then relaxed each glass's atoms and volume at 0 K. The melts were cooled under a load, which was chosen to bring six trial glasses near their measured densities. So fast a quench leaves more disorder than a real glass has, and the composition may really crystallise or unmix.", "cell": "Number 5 of 6. One cell's values scatter about the glass's.", "atoms_in_the_cell": {"Ge": 34, "Sb": 20, "Se": 43}, "structure": {"method": "A learned potential's quench, last relaxed in r²SCAN+rVV10 by our DFT code.", "cubic_cell_side_angstrom": 14.028, "positions_angstrom": {"Ge": [[0.52, 6.85, 4.84], [5.75, 5.19, 13.27], [11.05, 1.06, 8.37], [10.65, 7.9, 5.91], [5.98, 7.65, 13.87], [2.67, 3.61, 12.54], [5.07, 4.54, 3.44], [2.29, 11.11, 1.15], [1.67, 0.55, 3.84], [4.35, 11.7, 13.92], [6.78, 10.53, 11.72], [10.85, 7.31, 3.57], [6.42, 6.71, 9.59], [0.16, 11.41, 11.59], [13.75, 6.82, 8.28], [8.08, 11.15, 3.87], [10.55, 9.2, 9.63], [4.89, 13.54, 9.18], [5.57, 11.71, 3.27], [11.91, 10.09, 11.55], [5.5, 13.8, 13.28], [1.93, 2.07, 1.62], [12.26, 13.53, 5.52], [0.67, 1.12, 12.1], [8.22, 8.53, 8.84], [13.97, 5.1, 11.18], [7.57, 6.85, 1.65], [12.17, 9.76, 6.38], [11.34, 13.31, 13.05], [2.42, 13.36, 11.87], [9.54, 5.0, 11.61], [9.3, 1.55, 10.82], [10.43, 7.4, 13.79], [9.89, 0.03, 5.35]], "Sb": [[9.22, 0.93, 3.02], [1.59, 12.15, 5.24], [5.62, 1.03, 5.58], [2.63, 7.74, 12.96], [3.16, 10.39, 3.6], [4.51, 3.51, 1.02], [9.43, 8.76, 1.87], [6.76, 2.72, 10.45], [12.42, 12.75, 1.42], [7.38, 5.94, 5.98], [2.77, 4.45, 4.87], [12.98, 11.25, 4.31], [11.98, 1.51, 2.15], [11.48, 6.67, 9.64], [10.74, 5.5, 7.1], [2.85, 1.81, 5.98], [8.92, 4.43, 1.68], [5.0, 10.12, 7.24], [1.13, 11.32, 8.79], [6.4, 1.31, 1.23]], "Se": [[9.09, 12.55, 2.1], [10.13, 11.31, 12.6], [9.74, 2.02, 6.64], [8.68, 7.29, 12.15], [6.17, 6.84, 3.72], [9.6, 13.59, 9.51], [13.96, 2.42, 13.96], [12.46, 8.06, 12.76], [4.46, 12.6, 6.76], [13.12, 0.09, 7.68], [10.97, 5.1, 0.2], [4.72, 14.03, 2.85], [4.41, 4.91, 11.27], [1.19, 4.13, 2.87], [1.12, 5.6, 13.37], [8.01, 4.76, 9.3], [7.24, 12.98, 11.92], [3.86, 7.32, 1.15], [0.95, 13.09, 0.84], [9.9, 1.16, 13.16], [6.75, 3.35, 4.66], [7.71, 3.76, 12.95], [5.42, 1.84, 8.24], [6.09, 10.65, 1.12], [0.96, 9.46, 0.05], [11.28, 2.77, 9.98], [0.3, 8.69, 6.85], [13.14, 7.63, 3.01], [8.58, 12.21, 6.01], [13.33, 5.16, 6.45], [10.28, 5.01, 3.84], [1.53, 6.35, 9.66], [2.26, 13.64, 9.38], [6.95, 10.63, 9.04], [11.5, 10.96, 8.25], [1.18, 2.93, 10.5], [4.2, 1.11, 11.79], [8.37, 8.6, 6.27], [13.28, 1.42, 4.45], [12.87, 13.66, 11.19], [4.27, 10.59, 11.84], [5.3, 6.52, 7.35], [3.11, 9.56, 8.9]]}}, "density": {"method": "The volume that VASP's r²SCAN+rVV10 gave after the learned potential's quench.", "known_error": "It was about 4% under the measured density in 32 chalcogenide glasses and films.", "g_per_cm3": 4.99}, "thermal_conductivity": {"method": "Calculated by the harmonic theory of Allen and Feldman, in r²SCAN+rVV10 without spin, by our plane-wave PAW DFT code. That relaxed the cell's atoms again at its volume, to 0.003 eV/Å, and found its force constants by perturbation theory, at 300 eV and Γ. They were interpolated to 4×4×4 wavevectors. The long-ranged forces of the Born charges are left out in this cell, where the filled and empty levels at that k-point, which may be a defect's, lie within 0.5 eV, and the levels there are smeared by 0.05 eV. A mode's diffusivity sums its couplings to the others by the heat flux, and we gave that sum's delta function a Gaussian's standard deviation of 0.41 meV, which is four spacings of the lower half of the modes. The modes have Bose–Einstein statistics, and the structure is frozen at every temperature. Anharmonicity, the long free paths of sound waves, any electrons' heat and a film's interfaces are left out.", "known_error": "It usually reads low, and it failed its check on changes. For about 35 chalcogenide glasses and films at room temperature, it gave a median of about 0.75 of the measured value, and 0.6 to 1.15 for eight in ten. Most bulk selenides read about 0.7, as did Ge₂Sb₂Te₅, the best-measured film, while one laboratory's films and two Te-rich glasses mostly read high. It followed the changes among bulk Ge–Ga–Se glasses, but among like tellurides it did worse than assuming none. Other temperatures are unchecked, and many such glasses soften or crystallise below 600 K.", "at_300_k_w_per_m_k": 0.183, "along_x_y_and_z_at_300_k_w_per_m_k": [0.177, 0.162, 0.211], "by_temperature_w_per_m_k": {"100 K": 0.167, "150 K": 0.176, "200 K": 0.18, "250 K": 0.182, "300 K": 0.183, "400 K": 0.184, "500 K": 0.185, "600 K": 0.185}}, "run_times": ["r²SCAN+rVV10 relaxation, perturbation theory and Allen–Feldman sums in our DFT code (97 atoms): 822 s on 16 vCPUs (AMD EPYC)."]}